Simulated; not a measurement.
{"formula": "Ca2YZn", "space_group": "P4mm", "property": "Bader charges", "method": {"name": "r²SCAN, with Bader's analysis of the density", "program": "our DFT code", "known_error": "In our tests on over 100 crystals, our DFT code's and VASP's mean charges of an element differed by 0.01 e in the median, and by about 0.3 e at most, in perchlorates, where our DFT code's match a calculation with all the electrons."}, "notes": ["Sites are numbered by element in the order of the structure's list, and are given only where an element's atoms differ by 0.05 e or more.", "A Bader charge is not an oxidation state: in a salt it's usually smaller, and in an alloy it also counts how the atoms share the space.", "Our own script averages the atoms' charges, and gives any maximum of the density on a bond between two like atoms of a non-metal or metalloid to those atoms.", "Electrons between the atoms, as in an electride, count as an atom's unless the density has a maximum there."], "caution": "The crystal's structure or ground state is in some doubt; see the notes after the results.", "structure": {"cell": {"a": 3.658, "c": 9.47}, "sites": [["Ca", "1a", 0, 0, 0], ["Ca", "1b", 0.5, 0.5, 0.3329], ["Y", "1a", 0, 0, 0.6337], ["Zn", "1b", 0.5, 0.5, 0.799]], "relaxed_in": "r²SCAN", "starting_structure": "a calculated one from the Alexandria database"}, "values": {"mean_charges_e": {"Ca": 1.0, "Y": 0.2, "Zn": -2.2}, "charges_of_unlike_sites_e": {"Ca1": 1.09, "Ca2": 0.91}, "mean_basin_volumes_Å3": {"Ca": 22.7, "Y": 38.2, "Zn": 43.2}}, "ground_state": {"method": "r²SCAN", "program": "our DFT code", "energy_above_hull_meV_per_atom": 60, "magnetic_order": "ferromagnetic"}, "notes_on_the_results": {"notes": ["The remaining notes are on the crystal's structure and ground state.", "DFT often gives a metal weak moments that the real one lacks, so this one's may not be real."]}, "run_times": {"this_property": ["Our DFT code, r²SCAN single point with Bader charges, 2 runs (4 atoms, 1,620 k-points, spin-polarised): 2.1 to 2.6 min each on 4 vCPUs (AMD EPYC)."]}}